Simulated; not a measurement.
{"formula": "BiSb3Te3S3", "space_group": "Cm", "property": "Pockels effect", "method": {"name": "r²SCAN perturbation theory for χ⁽²⁾, the Raman tensors and the Born charges, and r²SCAN+rVV10 finite displacements for the vibrations at Γ, in a clamped cell at 0 K and at low optical frequency", "program": "The DFT code, with our own scripts for combining those by Veithen, Gonze and Ghosez's formula", "known_error": "The error of these figures isn't known, since our tests against measurement counted no such run."}, "notes": ["If spin–orbit coupling, which this response leaves out, makes the real gap narrower than r²SCAN's is without it, the electrons' response is probably larger, and if it closes or inverts the gap these values don't hold.", "Where a cation has a lone pair, as Pb, Bi and Sn can, r²SCAN can greatly overstate the polar distortion, as it did in PbTiO₃ and Sn₂P₂S₆.", "The remaining notes are on the crystal's structure and ground state.", "The ground state's two gaps alone don't show whether spin–orbit coupling has inverted the bands.", "Without spin–orbit coupling, the gap in r²SCAN+rVV10 of a compound of Pb, Bi or Po can be far wider than the real one, as it is in PbTe and Bi₂Te₃.", "With spin–orbit coupling a gap in r²SCAN+rVV10 is usually too narrow, unless the bands are inverted, so it needn't be nearer the real one than the gap without."], "caution": "Some of these results are doubtful; see the notes after them.", "values": {"largest_r_pm_per_V": null, "largest_n3r_pm_per_V": null, "largest_n3r_over_the_permittivity_along_the_field_pm_per_V": null}, "structure": {"cell": {"a": 20.288, "b": 4.116, "c": 7.189, "beta": 97.54}, "sites": [["Bi", "2a", 0, 0, 0], ["Sb", "2a", 0.1739, 0, 0.3884], ["Sb", "2a", 0.4909, 0, 0.5049], ["Sb", "2a", 0.6637, 0, 0.9106], ["Te", "2a", 0.4063, 0, 0.7968], ["Te", "2a", 0.757, 0, 0.5866], ["Te", "2a", 0.9064, 0, 0.3058], ["S", "2a", 0.0842, 0, 0.715], ["S", "2a", 0.2341, 0, 0.0977], ["S", "2a", 0.5848, 0, 0.1845]], "relaxed_in": "r²SCAN+rVV10", "starting_structure": "a calculated one, made by putting other elements into a structure from the Materials Project or the Crystallography Open Database and relaxing it with the learned potential PET-OMat"}, "ground_state": {"method": "r²SCAN+rVV10", "program": "dft", "energy_above_hull_meV_per_atom": 31, "magnetic_order": "none"}, "notes_on_the_results": {"notes": ["This run failed a check, so its figures are only in these notes, as calculated, and aren't given as values. In r²SCAN+rVV10 the least direct gap is only 0.33 eV, under our limit of 0.7 eV, below which a response of third order depends strongly on the gap, and may not be converged.", "No r is given. A vibration at Γ is imaginary, at 48i cm⁻¹, so in r²SCAN+rVV10 the crystal would distort, unless zero-point motion or heat holds it. The ions' response is given only at a minimum. That vibration's kinetic energy is 70% Sb and 24% S. Moving the atoms along the vibration at 48i cm⁻¹ would lower the space group to P1.", "The electrons' response keeps r²SCAN's own gap, which is about 0.4 eV on its k-mesh, though a mesh can miss the band edges. Their part of r doesn't rest on the vibrations, and in its own best directions reaches 1.10 pm/V. Their refractive index at low frequency is 3.572 for light polarised at θ = 85° from z and φ = 0° from x; 4.529 at θ = 5° from z and φ = 180° from x; 4.710 along b (x lies along a, and z is normal to a and b).", "The remaining notes are on the crystal's structure and ground state.", "The crystal's relaxation moved far from the starting structure."]}, "run_times": {"this_property": ["r²SCAN DFPT Raman tensors and χ⁽²⁾ with their ground state (10 atoms, 36 k-points, 288-point k-mesh for the density and further k-points of its own for the field's response): 45 min on 16 vCPUs (AMD EPYC).", "r²SCAN+rVV10 finite-difference Γ-point phonons with their ground state (10 atoms, 144 k-points): 3.7 min on 16 vCPUs (AMD EPYC).", "r²SCAN DFPT permittivity and Born charges with their ground state (10 atoms, 144 k-points, further k-points of its own for the field's response): 2.1 min on 16 vCPUs (AMD EPYC).", "Together these used 14 vCPU-hours."]}}